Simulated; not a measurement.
{"material": "V₃Rh on diamond(111)", "family": "contacts to diamond", "design": {"semiconductor": "diamond", "face": "(111)", "contact": "V3Rh", "termination": null}, "name": "V₃Rh on diamond(111)", "semiconductor": "diamond", "semiconductor_face": "(111)", "contact": "V3Rh", "contact_structure": "relaxed from COD 1538188", "contact_space_group": "Pm-3n", "spin": "none, so any magnetic order is left out", "terminating_element": null, "segregated_element": null, "method": "Periodic cells of alternating semiconductor and contact, each with two interfaces and its own orientation of the contact, which takes the strain. The learned potential PET-MAD chose each cell's endings and arrangement. Our DFT code then relaxed all but the semiconductor's middle in r²SCAN (PAW, 480 eV). A barrier joins r²SCAN's Fermi level to the bulk's HSE06 band edges through the electrostatic potential in that middle, with spin–orbit coupling in the valence edge. It and the interface energy are means of the cell's two interfaces. The interface energy is against the bulk semiconductor and the strained contact, whose strain energy is the learned potential's, at the chemical potentials given, which are in the middle of any range that is left free, and against the pure element for any added atoms. That with no reservoir has each cell at the potentials that favour it least, of those that the two crystals allow. A relaxation has settled once its forces are under 0.12 eV/Å and the next step promises under 0.03 eV, or once they are under 0.35 eV/Å and two steps have gained under 0.03 eV.", "check_against_measurements": {"summary": "This method failed its comparison with measurements on such contacts. Against published hole barriers of 38 contacts on bare or terminated diamond, it was 0.62 eV off (root mean square), and 0.31 eV too high on average. The difference between two contacts or terminations was 0.66 eV off, which ties with the 0.67 eV of predicting none. Compounds and interface energies are unchecked. That comparison came before terminated faces were made to keep their order, and a rerun of most of those cases was no better. The calculated gap is 5.30 eV, against a measured 5.47 (as quoted by Baumann and Nemanich, Journal of Applied Physics 83, 2072, 1998). So these values are this method's, and aren't known to be a real contact's.", "properties": {}}, "notes": ["every interface is clean and at 0 K; the search lets the outer 3 to 4 Å of each crystal mix, which for a reactive metal can take up most or all of the contact, as that may be only 11 Å thick", "the search is short and can miss the lowest arrangement, and the barriers have no image lowering or band bending", "the k-mesh is shifted to leave out the zone's centre, so states at a band's very edge aren't sampled; a negative barrier means that the Fermi level lies in the band, and its size is rough", "VASP supplied the band edges' small steps from the k-mesh to the true extrema, and the spin–orbit shift"], "electron_barrier_eV": 3.84, "hole_barrier_eV": 1.46, "hse06_band_gap_eV": 5.3, "interface_energy_J_per_m2": 3.59, "interface_energy_with_no_reservoir_J_per_m2": 3.82, "values_are": "means over the cells", "cells_without_a_result": 0, "barrier_standard_error_eV": 0.1, "barrier_standard_error_is": "from the 0.14 eV by which such a contact's cells usually scatter", "chemical_potentials_against_the_elements_eV": {"C": 0.0, "V": -0.24, "Rh": -0.73}, "cells": [{"contact_face": "(111)", "contact_strains_percent": [-0.8, -0.8], "area_angstrom2": 38.4, "formula": "C143Rh8V28", "electron_barrier_eV": 3.85, "hole_barrier_eV": 1.44, "interface_energy_J_per_m2": 3.45, "k_mesh": [6, 6, 1], "largest_force_eV_per_angstrom": 0.279, "relaxation_settled": true, "thickest_mixed_layer_angstrom": 0.0, "contact_atoms": 36, "contact_atoms_over_3.6_angstrom_from_the_semiconductors": 18, "structure_from_the_learned_potential": {"lattice_angstrom": [[-1.259, 6.541, 0.0], [-5.035, -4.361, 0.0], [1.374, 4.988, 33.625]], "species": ["V", "V", "V", "Rh", "V", "V", "V", "Rh", "V", "V", "V", "C", "C", "C", "C", "C", "C", "C", "C", "C", "C", "C", "C", "C", "C", "C", "C", "C", "C", "C", "C", "C", "C", "C", "C", "C", "C", "C", "C", "C", "C", "C", "C", "C", "C", "C", "C", "C", "C", "C", "C", "C", "C", "C", "C", "C", "C", "C", "C", "C", "C", "C", "C", "C", "C", "C", "C", "C", "C", "C", "C", "C", "C", "C", "C", "C", "C", "C", "C", "C", "C", "C", "C", "C", "C", "C", "C", "C", "C", "C", "C", "C", "C", "C", "C", "C", "C", "C", "C", "C", "C", "C", "C", "C", "C", "C", "C", "C", "C", "C", "C", "C", "C", "C", "C", "C", "C", "C", "C", "C", "C", "C", "C", "C", "C", "C", "C", "C", "C", "C", "C", "C", "C", "C", "C", "C", "C", "C", "C", "C", "C", "C", "C", "C", "C", "C", "C", "C", "C", "C", "C", "C", "C", "C", "V", "V", "V", "V", "Rh", "V", "V", "V", "Rh", "V", "V", "V", "Rh", "V", "V", "V", "Rh", "V", "V", "V", "Rh", "V", "V", "V", "Rh"], "cartesian_positions_angstrom": [[-3.971, -0.777, -15.022], [-1.175, -0.291, -14.993], [-3.003, 1.904, -14.938], [-1.438, 3.88, -14.376], [-2.732, -2.28, -13.738], [-4.896, 1.597, -13.537], [-0.505, 1.483, -13.562], [-2.731, 0.212, -12.877], [-1.957, 5.293, -12.318], [-4.947, -0.922, -12.325], [-2.641, 2.797, -12.155], [-3.844, -2.82, -12.117], [-4.732, -3.966, -12.008], [-2.522, -0.011, -10.594], [-3.77, -2.244, -10.566], [-1.271, 2.199, -10.533], [-5.015, -4.321, -10.529], [-2.523, 4.338, -10.516], [-5.04, 0.014, -10.5], [-3.759, 2.174, -10.469], [-2.524, -1.472, -10.089], [-1.272, 0.738, -10.069], [-5.045, -1.465, -10.061], [-3.767, 0.722, -10.053], [-1.255, 5.082, -10.04], [-2.51, 2.904, -9.998], [-5.006, 2.89, -9.963], [-1.272, 0.734, -8.488], [-2.526, -1.455, -8.488], [-3.775, 0.717, -8.476], [-5.036, -1.466, -8.478], [-1.256, 5.098, -8.476], [-5.027, 2.907, -8.447], [-2.502, 2.914, -8.449], [-1.258, -0.724, -7.978], [-1.247, 3.64, -7.957], [-2.525, 1.456, -7.964], [-3.78, -0.733, -7.972], [-3.768, 3.636, -7.952], [-5.041, -2.915, -7.959], [-5.03, 1.454, -7.95], [-3.77, 3.641, -6.413], [-1.267, -0.727, -6.424], [-2.514, 1.448, -6.42], [-1.252, 3.634, -6.41], [-3.777, -0.725, -6.422], [-5.036, -2.91, -6.416], [-5.027, 1.452, -6.41], [-2.519, -0.002, -5.899], [-5.033, 0.001, -5.898], [-2.512, 4.364, -5.903], [-3.767, 2.183, -5.905], [-0.001, -0.007, -5.912], [-3.775, -2.177, -5.909], [-1.258, 2.177, -5.907], [-0.004, 0.001, -4.371], [-2.511, 0.0, -4.358], [-2.518, 4.364, -4.363], [-5.035, 0.003, -4.359], [-3.775, -2.185, -4.369], [-3.777, 2.183, -4.365], [-1.254, 2.188, -4.367], [-5.028, -1.453, -3.852], [-1.26, 5.092, -3.854], [-3.773, 0.727, -3.852], [-5.039, 2.905, -3.853], [-1.255, 0.735, -3.852], [-2.516, 2.909, -3.854], [-2.52, -1.455, -3.852], [-5.036, -1.454, -2.313], [-1.259, 5.088, -2.313], [-3.777, 0.727, -2.313], [-5.036, 2.907, -2.313], [-1.259, 0.727, -2.313], [-2.518, 2.907, -2.313], [-2.518, -1.454, -2.313], [-3.777, -0.727, -1.799], [-5.036, 1.454, -1.799], [-2.518, 1.454, -1.799], [-3.777, 3.634, -1.799], [-5.036, -2.907, -1.799], [-1.259, 3.634, -1.799], [-1.259, -0.727, -1.799], [-3.777, -0.727, -0.257], [-5.036, 1.454, -0.257], [-2.518, 1.454, -0.257], [-3.777, 3.634, -0.257], [-5.036, -2.907, -0.257], [-1.259, 3.634, -0.257], [-1.259, -0.727, -0.257], [-2.518, 0.0, 0.257], [-3.777, 2.18, 0.257], [-1.259, 2.18, 0.257], [-2.518, 4.361, 0.257], [-3.777, -2.18, 0.257], [-5.036, 0.0, 0.257], [-1.259, 6.541, 0.257], [-2.518, 0.0, 1.799], [-3.777, 2.18, 1.799], [-1.259, 2.18, 1.799], [-2.518, 4.361, 1.799], [-3.777, -2.18, 1.799], [-5.036, 0.0, 1.799], [-1.259, 6.541, 1.799], [-1.259, 0.727, 2.313], [-2.518, 2.907, 2.313], [-5.036, -1.454, 2.313], [-1.259, 5.088, 2.313], [-2.518, -1.454, 2.313], [-3.777, 0.727, 2.313], [-5.036, 2.907, 2.313], [-1.256, 0.722, 3.853], [-2.517, 2.91, 3.861], [-5.035, -1.459, 3.855], [-1.258, 5.082, 3.848], [-2.523, -1.455, 3.85], [-3.774, 0.72, 3.856], [-5.033, 2.903, 3.852], [-5.03, -2.913, 4.363], [-1.251, 3.635, 4.365], [-3.779, -0.733, 4.369], [-1.259, -0.735, 4.36], [-2.515, 1.451, 4.363], [-5.035, 1.448, 4.361], [-3.781, 3.636, 4.368], [-5.036, -2.918, 5.906], [-3.783, -0.736, 5.917], [-1.255, 3.635, 5.91], [-2.524, 1.448, 5.905], [-1.262, -0.73, 5.901], [-5.029, 1.446, 5.903], [-3.781, 3.633, 5.914], [-1.254, 6.526, 6.398], [-2.515, 4.36, 6.402], [-1.26, 2.18, 6.394], [-3.786, -2.188, 6.429], [-5.03, 0.002, 6.426], [-3.782, 2.177, 6.418], [-2.525, -0.01, 6.416], [-1.254, 2.193, 7.938], [-6.288, 2.182, 7.957], [-2.524, 4.364, 7.968], [-3.791, 2.199, 7.98], [-2.503, -0.022, 7.976], [-3.781, -2.184, 8.016], [-5.036, -0.0, 8.019], [-1.247, 0.714, 8.417], [-2.53, 2.923, 8.429], [-2.512, -1.467, 8.465], [-5.055, 2.899, 8.458], [-1.268, 5.088, 8.479], [-5.05, -1.452, 8.491], [-3.718, 0.751, 8.531], [-3.355, 0.941, 10.045], [-1.574, 1.981, 10.057], [-0.008, 0.06, 10.129], [-2.736, 4.348, 10.21], [-5.028, -0.027, 10.263], [-3.93, -2.164, 11.087], [-2.316, 0.028, 11.612], [-3.996, 2.075, 11.636], [-1.402, 2.866, 12.138], [-1.334, 5.331, 12.352], [-3.552, 4.03, 13.078], [-5.077, -3.14, 13.096], [-4.158, -0.371, 13.098], [-2.618, 1.571, 13.86], [-1.03, 3.649, 14.498], [-5.118, 1.973, 14.44], [-1.66, -0.755, 14.457], [-3.863, -2.031, 15.182], [-2.94, 3.247, 15.867], [-3.879, 0.498, 15.888], [-1.022, 1.07, 15.875], [-1.358, 5.263, 16.55], [-4.801, 2.858, 17.25], [-2.604, -0.915, 17.271], [-5.451, -1.489, 17.219], [-2.617, 1.602, 17.931]]}, "structure_relaxed_in_r2scan": {"lattice_angstrom": [[-1.259, 6.541, 0.0], [-5.035, -4.361, 0.0], [1.463, 5.029, 33.682]], "species": ["V", "V", "V", "Rh", "V", "V", "V", "Rh", "V", "V", "V", "C", "C", "C", "C", "C", "C", "C", "C", "C", "C", "C", "C", "C", "C", "C", "C", "C", "C", "C", "C", "C", "C", "C", "C", "C", "C", "C", "C", "C", "C", "C", "C", "C", "C", "C", "C", "C", "C", "C", "C", "C", "C", "C", "C", "C", "C", "C", "C", "C", "C", "C", "C", "C", "C", "C", "C", "C", "C", "C", "C", "C", "C", "C", "C", "C", "C", "C", "C", "C", "C", "C", "C", "C", "C", "C", "C", "C", "C", "C", "C", "C", "C", "C", "C", "C", "C", "C", "C", "C", "C", "C", "C", "C", "C", "C", "C", "C", "C", "C", "C", "C", "C", "C", "C", "C", "C", "C", "C", "C", "C", "C", "C", "C", "C", "C", "C", "C", "C", "C", "C", "C", "C", "C", "C", "C", "C", "C", "C", "C", "C", "C", "C", "C", "C", "C", "C", "C", "C", "C", "C", "C", "C", "C", "V", "V", "V", "V", "Rh", "V", "V", "V", "Rh", "V", "V", "V", "Rh", "V", "V", "V", "Rh", "V", "V", "V", "Rh", "V", "V", "V", "Rh"], "cartesian_positions_angstrom": [[-4.085, -0.852, -15.085], [-1.292, -0.309, -15.004], [-3.123, 1.852, -14.99], [-1.549, 3.825, -14.372], [-2.809, -2.336, -13.753], [-5.037, 1.433, -13.659], [-0.569, 1.472, -13.58], [-2.823, 0.199, -12.919], [-2.035, 5.361, -12.335], [-5.013, -0.931, -12.321], [-2.855, 2.758, -12.18], [-3.863, -2.766, -12.068], [-4.686, -3.977, -12.04], [-2.532, -0.005, -10.612], [-3.778, -2.24, -10.55], [-1.288, 2.206, -10.542], [-5.018, -4.321, -10.53], [-2.538, 4.344, -10.532], [-5.042, 0.014, -10.507], [-3.784, 2.174, -10.454], [-2.531, -1.458, -10.088], [-1.282, 0.743, -10.086], [-5.059, -1.457, -10.052], [-3.773, 0.722, -10.059], [-1.259, 5.078, -10.048], [-2.524, 2.908, -9.996], [-5.021, 2.89, -9.948], [-1.268, 0.733, -8.495], [-2.53, -1.452, -8.496], [-3.779, 0.712, -8.477], [-5.041, -1.465, -8.479], [-1.271, 5.096, -8.478], [-5.04, 2.906, -8.442], [-2.521, 2.912, -8.45], [-1.272, -0.72, -7.984], [-1.261, 3.636, -7.966], [-2.525, 1.45, -7.972], [-3.784, -0.736, -7.974], [-3.782, 3.642, -7.959], [-5.043, -2.912, -7.959], [-5.04, 1.449, -7.96], [-3.781, 3.643, -6.419], [-1.271, -0.723, -6.43], [-2.522, 1.449, -6.425], [-1.262, 3.636, -6.416], [-3.785, -0.728, -6.424], [-5.05, -2.91, -6.415], [-5.041, 1.448, -6.419], [-2.528, -0.002, -5.912], [-5.04, -0.0, -5.906], [-2.521, 4.366, -5.911], [-3.78, 2.182, -5.919], [-0.008, -0.004, -5.914], [-3.786, -2.18, -5.912], [-1.267, 2.18, -5.908], [-0.003, -0.001, -4.368], [-2.518, -0.002, -4.368], [-2.521, 4.36, -4.367], [-5.034, -0.0, -4.363], [-3.777, -2.185, -4.368], [-3.779, 2.18, -4.374], [-1.259, 2.181, -4.365], [-5.033, -1.454, -3.855], [-1.26, 5.086, -3.856], [-3.774, 0.729, -3.855], [-5.037, 2.903, -3.856], [-1.261, 0.726, -3.855], [-2.52, 2.904, -3.855], [-2.52, -1.454, -3.854], [-5.036, -1.454, -2.313], [-1.259, 5.088, -2.313], [-3.777, 0.727, -2.313], [-5.036, 2.907, -2.313], [-1.259, 0.727, -2.313], [-2.518, 2.907, -2.313], [-2.518, -1.454, -2.313], [-3.777, -0.727, -1.799], [-5.036, 1.454, -1.799], [-2.518, 1.454, -1.799], [-3.777, 3.634, -1.799], [-5.036, -2.907, -1.799], [-1.259, 3.634, -1.799], [-1.259, -0.727, -1.799], [-3.777, -0.727, -0.257], [-5.036, 1.454, -0.257], [-2.518, 1.454, -0.257], [-3.777, 3.634, -0.257], [-5.036, -2.907, -0.257], [-1.259, 3.634, -0.257], [-1.259, -0.727, -0.257], [-2.518, 0.0, 0.257], [-3.777, 2.18, 0.257], [-1.259, 2.18, 0.257], [-2.518, 4.361, 0.257], [-3.777, -2.18, 0.257], [-5.036, 0.0, 0.257], [-1.259, 6.541, 0.257], [-2.518, 0.0, 1.799], [-3.777, 2.18, 1.799], [-1.259, 2.18, 1.799], [-2.518, 4.361, 1.799], [-3.777, -2.18, 1.799], [-5.036, 0.0, 1.799], [-1.259, 6.541, 1.799], [-1.259, 0.727, 2.313], [-2.518, 2.907, 2.313], [-5.036, -1.454, 2.313], [-1.259, 5.088, 2.313], [-2.518, -1.454, 2.313], [-3.777, 0.727, 2.313], [-5.036, 2.907, 2.313], [-1.258, 0.726, 3.856], [-2.518, 2.908, 3.858], [-5.035, -1.455, 3.857], [-1.259, 5.086, 3.854], [-2.52, -1.454, 3.859], [-3.778, 0.722, 3.855], [-5.033, 2.905, 3.856], [-5.032, -2.911, 4.368], [-1.255, 3.635, 4.369], [-3.78, -0.729, 4.374], [-1.258, -0.727, 4.363], [-2.52, 1.452, 4.363], [-5.035, 1.449, 4.364], [-3.777, 3.633, 4.372], [-5.031, -2.911, 5.913], [-3.78, -0.734, 5.924], [-1.257, 3.636, 5.917], [-2.524, 1.447, 5.91], [-1.262, -0.733, 5.905], [-5.036, 1.448, 5.914], [-3.782, 3.632, 5.92], [-1.262, 6.53, 6.406], [-2.516, 4.362, 6.407], [-1.258, 2.177, 6.403], [-3.781, -2.184, 6.438], [-5.027, 0.002, 6.436], [-3.784, 2.176, 6.427], [-2.522, -0.01, 6.419], [-1.255, 2.191, 7.943], [-6.286, 2.18, 7.971], [-2.523, 4.363, 7.96], [-3.788, 2.195, 7.993], [-2.501, -0.018, 7.981], [-3.779, -2.189, 8.027], [-5.037, -0.006, 8.023], [-1.249, 0.716, 8.433], [-2.534, 2.924, 8.434], [-2.512, -1.465, 8.478], [-5.055, 2.897, 8.481], [-1.267, 5.077, 8.509], [-5.047, -1.458, 8.498], [-3.709, 0.754, 8.539], [-3.395, 0.924, 10.06], [-1.596, 1.988, 10.076], [-0.063, 0.032, 10.209], [-2.826, 4.284, 10.241], [-5.032, -0.072, 10.29], [-3.962, -2.2, 11.122], [-2.357, -0.015, 11.593], [-4.001, 2.086, 11.648], [-1.463, 2.836, 12.133], [-1.356, 5.301, 12.37], [-3.586, 4.048, 13.109], [-5.11, -3.16, 13.107], [-4.199, -0.39, 13.11], [-2.654, 1.559, 13.897], [-1.07, 3.608, 14.543], [-5.151, 1.976, 14.439], [-1.684, -0.749, 14.474], [-3.882, -2.039, 15.196], [-2.952, 3.224, 15.896], [-3.922, 0.492, 15.903], [-1.039, 1.041, 15.901], [-1.379, 5.243, 16.566], [-4.823, 2.844, 17.293], [-2.651, -0.932, 17.281], [-5.454, -1.51, 17.261], [-2.626, 1.584, 17.963]]}}, {"contact_face": "(111)", "contact_strains_percent": [-0.8, -0.8], "area_angstrom2": 38.4, "formula": "C126Rh9V32", "electron_barrier_eV": 3.82, "hole_barrier_eV": 1.47, "interface_energy_J_per_m2": 3.73, "k_mesh": [6, 6, 1], "largest_force_eV_per_angstrom": 0.187, "relaxation_settled": true, "thickest_mixed_layer_angstrom": 0.0, "contact_atoms": 41, "contact_atoms_over_3.6_angstrom_from_the_semiconductors": 25, "structure_from_the_learned_potential": {"lattice_angstrom": [[-1.259, 6.541, 0.0], [-5.035, -4.361, 0.0], [1.253, -2.19, 33.145]], "species": ["V", "V", "V", "Rh", "V", "V", "V", "Rh", "V", "V", "V", "V", "C", "C", "C", "C", "C", "C", "C", "C", "C", "C", "C", "C", "C", "C", "C", "C", "C", "C", "C", "C", "C", "C", "C", "C", "C", "C", "C", "C", "C", "C", "C", "C", "C", "C", "C", "C", "C", "C", "C", "C", "C", "C", "C", "C", "C", "C", "C", "C", "C", "C", "C", "C", "C", "C", "C", "C", "C", "C", "C", "C", "C", "C", "C", "C", "C", "C", "C", "C", "C", "C", "C", "C", "C", "C", "C", "C", "C", "C", "C", "C", "C", "C", "C", "C", "C", "C", "C", "C", "C", "C", "C", "C", "C", "C", "C", "C", "C", "C", "C", "C", "C", "C", "C", "C", "C", "C", "C", "C", "C", "C", "C", "C", "C", "C", "C", "C", "C", "C", "C", "C", "C", "C", "C", "C", "C", "C", "V", "V", "V", "V", "Rh", "V", "V", "V", "Rh", "V", "V", "V", "Rh", "V", "V", "V", "Rh", "V", "V", "V", "Rh", "V", "V", "V", "Rh", "V", "V", "V", "Rh"], "cartesian_positions_angstrom": [[-2.84, -1.618, -13.082], [-2.208, 2.726, -13.078], [-1.254, 5.462, -13.078], [-3.778, 0.736, -12.398], [-1.276, 0.326, -11.832], [-4.673, 3.11, -11.832], [-5.386, -1.23, -11.834], [-2.52, 4.372, -11.017], [-2.525, 1.707, -10.196], [-3.564, -0.832, -10.196], [-5.236, 1.33, -10.196], [-5.032, -2.903, -10.026], [-3.774, 0.734, -8.476], [-1.262, 5.096, -8.471], [-2.516, -1.453, -8.473], [-2.513, 2.918, -8.471], [-5.003, -1.45, -8.45], [-5.057, 2.888, -8.45], [-1.271, 0.76, -8.451], [-1.252, 3.646, -8.006], [-1.266, -0.718, -8.012], [-3.777, 3.631, -8.014], [-3.764, -0.724, -7.98], [-2.517, 1.473, -7.977], [-5.043, 1.452, -7.976], [-5.037, -2.902, -7.924], [-1.259, 3.642, -6.418], [-1.267, -0.72, -6.423], [-3.782, 3.634, -6.426], [-2.521, 1.468, -6.408], [-3.777, -0.715, -6.412], [-5.036, 1.452, -6.407], [-5.04, -2.901, -6.392], [-2.524, 4.366, -5.924], [-5.039, 0.004, -5.909], [-2.521, 0.012, -5.916], [-3.781, 2.187, -5.912], [-1.264, 2.194, -5.902], [-3.771, -2.171, -5.907], [-1.265, 6.538, -5.906], [-2.523, 4.369, -4.37], [-5.037, 0.003, -4.367], [-2.518, 0.006, -4.373], [-1.266, 2.187, -4.362], [-3.777, 2.189, -4.364], [-3.781, -2.175, -4.367], [-6.296, 2.181, -4.364], [-5.039, -1.449, -3.855], [-1.261, 5.092, -3.859], [-3.777, 0.73, -3.854], [-5.041, 2.914, -3.858], [-1.259, 0.73, -3.86], [-2.518, 2.917, -3.852], [-2.528, -1.446, -3.858], [-5.036, -1.454, -2.313], [-1.259, 5.088, -2.313], [-3.777, 0.727, -2.313], [-5.036, 2.907, -2.313], [-1.259, 0.727, -2.313], [-2.518, 2.907, -2.313], [-2.518, -1.454, -2.313], [-3.777, -0.727, -1.799], [-5.036, 1.454, -1.799], [-2.518, 1.454, -1.799], [-3.777, 3.634, -1.799], [-5.036, -2.907, -1.799], [-1.259, 3.634, -1.799], [-1.259, -0.727, -1.799], [-3.777, -0.727, -0.257], [-5.036, 1.454, -0.257], [-2.518, 1.454, -0.257], [-3.777, 3.634, -0.257], [-5.036, -2.907, -0.257], [-1.259, 3.634, -0.257], [-1.259, -0.727, -0.257], [-2.518, 0.0, 0.257], [-3.777, 2.18, 0.257], [-1.259, 2.18, 0.257], [-2.518, 4.361, 0.257], [-3.777, -2.18, 0.257], [-5.036, 0.0, 0.257], [-1.259, 6.541, 0.257], [-2.518, 0.0, 1.799], [-3.777, 2.18, 1.799], [-1.259, 2.18, 1.799], [-2.518, 4.361, 1.799], [-3.777, -2.18, 1.799], [-5.036, 0.0, 1.799], [-1.259, 6.541, 1.799], [-1.259, 0.727, 2.313], [-2.518, 2.907, 2.313], [-5.036, -1.454, 2.313], [-1.259, 5.088, 2.313], [-2.518, -1.454, 2.313], [-3.777, 0.727, 2.313], [-5.036, 2.907, 2.313], [-1.254, 0.724, 3.853], [-2.513, 2.905, 3.854], [-5.035, -1.459, 3.86], [-1.254, 5.089, 3.86], [-2.515, -1.455, 3.857], [-3.776, 0.726, 3.858], [-5.034, 2.908, 3.855], [-2.514, 1.45, 4.371], [-1.256, -0.727, 4.372], [-5.031, -2.914, 4.37], [-1.257, 3.635, 4.364], [-5.032, 1.458, 4.376], [-3.775, -0.729, 4.375], [-3.774, 3.629, 4.373], [-2.522, 1.445, 5.915], [-1.256, 3.64, 5.905], [-1.254, -0.719, 5.916], [-3.772, 3.629, 5.92], [-5.029, -2.912, 5.907], [-3.782, -0.732, 5.918], [-5.033, 1.454, 5.926], [-1.256, 2.179, 6.395], [-2.527, -0.012, 6.418], [-3.771, -2.186, 6.412], [-2.513, 4.371, 6.414], [-3.773, 2.179, 6.441], [-1.255, 6.546, 6.431], [-5.035, -0.002, 6.426], [-1.263, 2.181, 7.93], [-2.536, -0.0, 7.989], [-3.781, -2.198, 7.984], [-2.507, 4.366, 7.987], [-3.781, 2.179, 8.028], [-1.268, 6.542, 8.019], [-5.041, -0.003, 8.014], [-1.296, 0.73, 8.455], [-5.026, -1.484, 8.456], [-2.505, 2.927, 8.456], [-3.787, 0.721, 8.479], [-1.259, 5.092, 8.48], [-5.039, 2.9, 8.481], [-2.522, -1.461, 8.482], [-1.26, 2.182, 10.031], [-2.317, 4.494, 10.201], [-2.733, 0.109, 10.202], [-3.767, -2.422, 10.203], [-5.042, 1.45, 11.026], [-0.916, 0.503, 11.838], [-2.888, 2.709, 11.841], [-5.024, -1.045, 11.839], [-2.522, -1.458, 12.409], [-4.092, -3.448, 13.09], [-3.463, 0.899, 13.088], [-1.274, 4.72, 13.088], [-1.265, 2.177, 13.848], [-4.085, -0.907, 14.509], [-1.268, -0.377, 14.51], [-3.475, 3.457, 14.512], [-5.043, 1.451, 15.181], [-2.537, 1.094, 15.896], [-4.728, -2.74, 15.896], [-1.567, 3.819, 15.899], [-2.525, -1.455, 16.577], [-0.322, -0.169, 17.255], [-3.774, 2.536, 17.257], [-4.738, -0.19, 17.257], [-1.267, 2.179, 17.971], [-3.783, -2.533, 18.644], [-2.223, 4.538, 18.644], [-2.829, 0.172, 18.647], [-5.044, 1.452, 19.303]]}, "structure_relaxed_in_r2scan": {"lattice_angstrom": [[-1.259, 6.541, 0.0], [-5.035, -4.361, 0.0], [1.291, -2.149, 33.12]], "species": ["V", "V", "V", "Rh", "V", "V", "V", "Rh", "V", "V", "V", "V", "C", "C", "C", "C", "C", "C", "C", "C", "C", "C", "C", "C", "C", "C", "C", "C", "C", "C", "C", "C", "C", "C", "C", "C", "C", "C", "C", "C", "C", "C", "C", "C", "C", "C", "C", "C", "C", "C", "C", "C", "C", "C", "C", "C", "C", "C", "C", "C", "C", "C", "C", "C", "C", "C", "C", "C", "C", "C", "C", "C", "C", "C", "C", "C", "C", "C", "C", "C", "C", "C", "C", "C", "C", "C", "C", "C", "C", "C", "C", "C", "C", "C", "C", "C", "C", "C", "C", "C", "C", "C", "C", "C", "C", "C", "C", "C", "C", "C", "C", "C", "C", "C", "C", "C", "C", "C", "C", "C", "C", "C", "C", "C", "C", "C", "C", "C", "C", "C", "C", "C", "C", "C", "C", "C", "C", "C", "V", "V", "V", "V", "Rh", "V", "V", "V", "Rh", "V", "V", "V", "Rh", "V", "V", "V", "Rh", "V", "V", "V", "Rh", "V", "V", "V", "Rh", "V", "V", "V", "Rh"], "cartesian_positions_angstrom": [[-2.857, -1.625, -13.098], [-2.234, 2.699, -13.104], [-1.26, 5.438, -13.06], [-3.8, 0.716, -12.408], [-1.295, 0.303, -11.803], [-4.676, 3.109, -11.814], [-5.411, -1.258, -11.805], [-2.55, 4.309, -11.057], [-2.537, 1.722, -10.221], [-3.515, -0.837, -10.22], [-5.266, 1.301, -10.209], [-5.023, -2.931, -10.04], [-3.782, 0.726, -8.498], [-1.275, 5.08, -8.484], [-2.511, -1.462, -8.485], [-2.516, 2.914, -8.483], [-5.014, -1.455, -8.461], [-5.045, 2.882, -8.454], [-1.274, 0.747, -8.457], [-1.255, 3.632, -8.024], [-1.265, -0.724, -8.025], [-3.777, 3.626, -8.026], [-3.764, -0.735, -7.977], [-2.525, 1.465, -7.974], [-5.051, 1.441, -7.973], [-5.036, -2.91, -7.933], [-1.261, 3.63, -6.432], [-1.262, -0.726, -6.433], [-3.779, 3.632, -6.434], [-2.528, 1.455, -6.408], [-3.774, -0.72, -6.41], [-5.035, 1.445, -6.409], [-5.033, -2.909, -6.394], [-2.52, 4.36, -5.926], [-5.041, -0.006, -5.912], [-2.516, -0.001, -5.912], [-3.782, 2.183, -5.911], [-1.263, 2.18, -5.911], [-3.77, -2.178, -5.912], [-1.262, 6.532, -5.911], [-2.519, 4.359, -4.372], [-5.037, -0.002, -4.364], [-2.518, -0.0, -4.364], [-1.26, 2.181, -4.364], [-3.779, 2.179, -4.363], [-3.776, -2.182, -4.365], [-6.296, 2.178, -4.364], [-5.034, -1.454, -3.854], [-1.261, 5.084, -3.856], [-3.777, 0.724, -3.854], [-5.036, 2.905, -3.855], [-1.26, 0.726, -3.854], [-2.519, 2.906, -3.857], [-2.517, -1.455, -3.856], [-5.036, -1.454, -2.313], [-1.259, 5.088, -2.313], [-3.777, 0.727, -2.313], [-5.036, 2.907, -2.313], [-1.259, 0.727, -2.313], [-2.518, 2.907, -2.313], [-2.518, -1.454, -2.313], [-3.777, -0.727, -1.799], [-5.036, 1.454, -1.799], [-2.518, 1.454, -1.799], [-3.777, 3.634, -1.799], [-5.036, -2.907, -1.799], [-1.259, 3.634, -1.799], [-1.259, -0.727, -1.799], [-3.777, -0.727, -0.257], [-5.036, 1.454, -0.257], [-2.518, 1.454, -0.257], [-3.777, 3.634, -0.257], [-5.036, -2.907, -0.257], [-1.259, 3.634, -0.257], [-1.259, -0.727, -0.257], [-2.518, 0.0, 0.257], [-3.777, 2.18, 0.257], [-1.259, 2.18, 0.257], [-2.518, 4.361, 0.257], [-3.777, -2.18, 0.257], [-5.036, 0.0, 0.257], [-1.259, 6.541, 0.257], [-2.518, 0.0, 1.799], [-3.777, 2.18, 1.799], [-1.259, 2.18, 1.799], [-2.518, 4.361, 1.799], [-3.777, -2.18, 1.799], [-5.036, 0.0, 1.799], [-1.259, 6.541, 1.799], [-1.259, 0.727, 2.313], [-2.518, 2.907, 2.313], [-5.036, -1.454, 2.313], [-1.259, 5.088, 2.313], [-2.518, -1.454, 2.313], [-3.777, 0.727, 2.313], [-5.036, 2.907, 2.313], [-1.259, 0.729, 3.855], [-2.515, 2.907, 3.856], [-5.029, -1.453, 3.854], [-1.261, 5.088, 3.856], [-2.518, -1.456, 3.854], [-3.778, 0.728, 3.856], [-5.033, 2.903, 3.858], [-2.519, 1.453, 4.366], [-1.261, -0.725, 4.361], [-5.032, -2.907, 4.363], [-1.254, 3.634, 4.363], [-5.038, 1.45, 4.374], [-3.773, -0.725, 4.366], [-3.773, 3.632, 4.364], [-2.525, 1.456, 5.912], [-1.256, 3.64, 5.91], [-1.258, -0.724, 5.909], [-3.774, 3.632, 5.911], [-5.028, -2.914, 5.91], [-3.774, -0.727, 5.914], [-5.035, 1.453, 5.928], [-1.256, 2.178, 6.394], [-2.519, -0.001, 6.411], [-3.768, -2.183, 6.411], [-2.519, 4.368, 6.408], [-3.777, 2.184, 6.434], [-1.262, 6.539, 6.435], [-5.032, -0.004, 6.433], [-1.256, 2.175, 7.933], [-2.528, 0.009, 7.978], [-3.772, -2.198, 7.975], [-2.508, 4.373, 7.973], [-3.77, 2.185, 8.026], [-1.258, 6.537, 8.026], [-5.029, -0.006, 8.025], [-1.276, 0.722, 8.464], [-5.021, -1.476, 8.458], [-2.503, 2.932, 8.453], [-3.784, 0.732, 8.487], [-1.245, 5.088, 8.484], [-5.032, 2.894, 8.485], [-2.517, -1.453, 8.498], [-1.27, 2.2, 10.041], [-2.289, 4.509, 10.21], [-2.781, 0.106, 10.222], [-3.758, -2.453, 10.223], [-5.006, 1.5, 11.059], [-0.887, 0.526, 11.807], [-2.879, 2.701, 11.814], [-5.002, -1.035, 11.806], [-2.498, -1.449, 12.409], [-4.064, -3.432, 13.105], [-3.44, 0.894, 13.1], [-1.261, 4.732, 13.063], [-1.238, 2.188, 13.827], [-4.072, -0.893, 14.479], [-1.251, -0.356, 14.48], [-3.45, 3.466, 14.488], [-5.023, 1.464, 15.177], [-2.515, 1.105, 15.871], [-4.712, -2.718, 15.878], [-1.558, 3.839, 15.884], [-2.504, -1.441, 16.561], [-0.295, -0.164, 17.244], [-3.751, 2.554, 17.251], [-4.708, -0.18, 17.238], [-1.243, 2.196, 17.945], [-3.756, -2.526, 18.642], [-2.194, 4.553, 18.642], [-2.817, 0.193, 18.633], [-5.028, 1.472, 19.294]]}}], "notes_on_the_results": {"notes": ["the search could add or remove atoms at the chemical potentials given, as if from a reservoir, and the interface energy includes what that gained; had the two crystals been their only source, with pure elements left over, the same cells would give 3.82 J/m², or less if those elements reacted in turn"]}, "run_times": ["structure search with the learned potential PET-MAD, 2 runs (167 to 179 atoms): 920 to 1,199 s each on 16 vCPUs (AMD EPYC).", "r²SCAN relaxation in our DFT code, 2 runs (167 to 179 atoms): 158 to 312 s each on 16 vCPUs (AMD EPYC, Intel Xeon).", "r²SCAN single point in our DFT code (179 atoms): 1,417 s on 16 vCPUs (AMD EPYC).", "r²SCAN single point in our DFT code (167 atoms): 229 s on 16 vCPUs (Intel Xeon)."]}